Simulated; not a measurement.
{"series": "Core levels of compounds of B, as free molecules", "what_changes": "the ligands", "about": "These values are gathered from the members' own records, and the series may have further members that aren't given here. A pair of members is compared in the methods that have both. The methods disagree on it if two put it in opposite orders, each by more than any stated margin, and it's otherwise too close to tell if one is within that margin. Signs are counted likewise. A percentage is null where the mean size is within the margin. Agreement between methods doesn't show that they're right.", "quantities": [{"quantity": "B 1s binding energy from the vacuum level, in eV", "methods_and_checks": ["Plane-wave PAW DFT in VASP 6.6.1, as the difference of total energies with and without a core hole, corrected on a surface for the hole's periodic images. Each functional takes the same structure, which r²SCAN+rVV10 in our DFT code relaxed, mostly from a learned potential's proposal. Each element's binding energies are tied to one measured line, so the functionals' agreement on their size shows little, and it's their changes between members that test them. The runs have a frozen core, and on our test molecules r²SCAN's 2p shifts of Al, Si, P and S were on average 6 to 7% larger than all-electron PySCF's, by up to 0.6 eV, and some metals' were off by as large a share or more. A small shift whose initial- and final-state parts nearly cancel can be off by a larger one. A member with unlike atoms of an element gives the sort that its note names. Unless the quantity names an element, that atom can be of another element from one member to the next, as the one that binds comes first. Outside metals each face has its own zero, its vacuum level, so a change of binding energy between faces includes that of their potentials, and spectra wouldn't show it as it stands. Members can differ in their site and coverage, and their own records have the known errors."], "members": [{"member": "BH3", "note": "1s of B bonded to 3 H", "r²SCAN": 197.84, "HSE06": 197.69, "RPBE": 198.22, "PBEsol": 198.19}, {"member": "BF3", "note": "1s of B bonded to 3 F", "HSE06": 202.86, "RPBE": 202.77, "PBEsol": 202.75}, {"member": "BCl3", "note": "1s of B bonded to 3 Cl", "r²SCAN": 199.98, "HSE06": 199.98, "RPBE": 199.98, "PBEsol": 199.98}, {"member": "BBr3", "note": "1s of B bonded to 3 Br", "r²SCAN": 199.28, "HSE06": 199.3, "RPBE": 199.24, "PBEsol": 199.33}, {"member": "BMe3", "note": "1s of B bonded to 3 C", "r²SCAN": 195.92, "HSE06": 195.84, "RPBE": 196.17, "PBEsol": 196.16}, {"member": "B(OMe)3", "note": "1s of B bonded to 3 O", "r²SCAN": 197.83, "HSE06": 197.75, "RPBE": 197.85, "PBEsol": 197.83}, {"member": "BEt3", "note": "1s of B bonded to 3 C", "r²SCAN": 195.32, "HSE06": 195.27, "RPBE": 195.56, "PBEsol": 195.54}, {"member": "B(OEt)3", "note": "1s of B bonded to 3 O", "r²SCAN": 197.6, "HSE06": 197.52, "RPBE": 197.61, "PBEsol": 197.61}, {"member": "B(OiPr)3", "note": "1s of B bonded to 3 O", "r²SCAN": 197.4, "HSE06": 197.32, "RPBE": 197.41, "PBEsol": 197.41}]}, {"quantity": "C 1s binding energy from the vacuum level, in eV", "methods_and_checks": ["Plane-wave PAW DFT in VASP 6.6.1, as the difference of total energies with and without a core hole, corrected on a surface for the hole's periodic images. Each functional takes the same structure, which r²SCAN+rVV10 in our DFT code relaxed, mostly from a learned potential's proposal. Each element's binding energies are tied to one measured line, so the functionals' agreement on their size shows little, and it's their changes between members that test them. The runs have a frozen core, and on our test molecules r²SCAN's 2p shifts of Al, Si, P and S were on average 6 to 7% larger than all-electron PySCF's, by up to 0.6 eV, and some metals' were off by as large a share or more. A small shift whose initial- and final-state parts nearly cancel can be off by a larger one. A member with unlike atoms of an element gives the sort that its note names. Unless the quantity names an element, that atom can be of another element from one member to the next, as the one that binds comes first. Outside metals each face has its own zero, its vacuum level, so a change of binding energy between faces includes that of their potentials, and spectra wouldn't show it as it stands. Members can differ in their site and coverage, and their own records have the known errors."], "members": [{"member": "BMe3", "note": "1s of C bonded to 3 H and B", "r²SCAN": 289.89, "HSE06": 289.91, "RPBE": 289.88, "PBEsol": 289.94}, {"member": "B(OMe)3", "note": "1s of C bonded to 3 H and O", "r²SCAN": 292.21, "HSE06": 292.23, "RPBE": 292.1, "PBEsol": 292.17}, {"member": "BEt3", "note": "1s of C bonded to 3 H and C", "r²SCAN": 290.32, "HSE06": 290.34, "RPBE": 290.28, "PBEsol": 290.35}, {"member": "B(OEt)3", "note": "1s of C bonded to 3 H and C", "r²SCAN": 290.51, "HSE06": 290.52, "RPBE": 290.46, "PBEsol": 290.53}, {"member": "B(OiPr)3", "note": "1s of C bonded to 3 H and C", "r²SCAN": 290.3, "HSE06": 290.31, "RPBE": 290.25, "PBEsol": 290.32}], "agreement": {"margin": 0.1, "all methods": {"on_each_member's_sign": {"agree": 5, "disagree": 0}, "on_each_pair's_order": {"agree": 9, "disagree": 0, "too_close_to_tell": 1}}, "HSE06 against r²SCAN": {"on_each_member's_sign": {"agree": 5, "disagree": 0}, "on_each_pair's_order": {"agree": 9, "disagree": 0, "too_close_to_tell": 1}, "mean_difference": 0.016, "mean_absolute_difference_as_percent_of_the_mean_size": 0.0, "mean_absolute_difference_in_changes_between_members_as_percent_of_their_mean_size": 0.6}, "RPBE against r²SCAN": {"on_each_member's_sign": {"agree": 5, "disagree": 0}, "on_each_pair's_order": {"agree": 9, "disagree": 0, "too_close_to_tell": 1}, "mean_difference": -0.052, "mean_absolute_difference_as_percent_of_the_mean_size": 0.0, "mean_absolute_difference_in_changes_between_members_as_percent_of_their_mean_size": 4.3}, "PBEsol against r²SCAN": {"on_each_member's_sign": {"agree": 5, "disagree": 0}, "on_each_pair's_order": {"agree": 9, "disagree": 0, "too_close_to_tell": 1}, "mean_difference": 0.016, "mean_absolute_difference_as_percent_of_the_mean_size": 0.0, "mean_absolute_difference_in_changes_between_members_as_percent_of_their_mean_size": 3.9}}}, {"quantity": "O 1s binding energy from the vacuum level, in eV", "methods_and_checks": ["Plane-wave PAW DFT in VASP 6.6.1, as the difference of total energies with and without a core hole, corrected on a surface for the hole's periodic images. Each functional takes the same structure, which r²SCAN+rVV10 in our DFT code relaxed, mostly from a learned potential's proposal. Each element's binding energies are tied to one measured line, so the functionals' agreement on their size shows little, and it's their changes between members that test them. The runs have a frozen core, and on our test molecules r²SCAN's 2p shifts of Al, Si, P and S were on average 6 to 7% larger than all-electron PySCF's, by up to 0.6 eV, and some metals' were off by as large a share or more. A small shift whose initial- and final-state parts nearly cancel can be off by a larger one. A member with unlike atoms of an element gives the sort that its note names. Unless the quantity names an element, that atom can be of another element from one member to the next, as the one that binds comes first. Outside metals each face has its own zero, its vacuum level, so a change of binding energy between faces includes that of their potentials, and spectra wouldn't show it as it stands. Members can differ in their site and coverage, and their own records have the known errors."], "members": [{"member": "B(OMe)3", "note": "1s of O bonded to B and C", "r²SCAN": 538.34, "HSE06": 538.33, "RPBE": 538.24, "PBEsol": 538.45}, {"member": "B(OEt)3", "note": "1s of O bonded to B and C", "r²SCAN": 537.93, "HSE06": 537.93, "RPBE": 537.82, "PBEsol": 538.04}, {"member": "B(OiPr)3", "note": "1s of O bonded to B and C", "r²SCAN": 537.63, "HSE06": 537.63, "RPBE": 537.52, "PBEsol": 537.75}], "agreement": {"margin": 0.1, "all methods": {"on_each_member's_sign": {"agree": 3, "disagree": 0}, "on_each_pair's_order": {"agree": 3, "disagree": 0}}, "HSE06 against r²SCAN": {"on_each_member's_sign": {"agree": 3, "disagree": 0}, "on_each_pair's_order": {"agree": 3, "disagree": 0}, "mean_difference": -0.00333, "mean_absolute_difference_as_percent_of_the_mean_size": 0.0, "mean_absolute_difference_in_changes_between_members_as_percent_of_their_mean_size": 1.4}, "RPBE against r²SCAN": {"on_each_member's_sign": {"agree": 3, "disagree": 0}, "on_each_pair's_order": {"agree": 3, "disagree": 0}, "mean_difference": -0.107, "mean_absolute_difference_as_percent_of_the_mean_size": 0.0, "mean_absolute_difference_in_changes_between_members_as_percent_of_their_mean_size": 1.4}, "PBEsol against r²SCAN": {"on_each_member's_sign": {"agree": 3, "disagree": 0}, "on_each_pair's_order": {"agree": 3, "disagree": 0}, "mean_difference": 0.113, "mean_absolute_difference_as_percent_of_the_mean_size": 0.0, "mean_absolute_difference_in_changes_between_members_as_percent_of_their_mean_size": 1.4}}}]}